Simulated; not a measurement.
{"formula": "Fr2Mg2Te3", "space_group": "C2/m", "property": "electric field gradients and quadrupole couplings", "method": {"name": "r²SCAN+rVV10", "program": "dft", "known_error": "In our tests on 74 crystals, 83 quadrupole couplings of various elements lay typically 10% from the measured ones, and within 25% four times in five, though small ones can be far off."}, "notes": ["The gradients are for atoms at rest. Vzz is the tensor's principal value of largest size. A coupling is the size of eQVzz/h, for the isotope's tabulated quadrupole moment Q (Stone, IAEA, INDC(NDS)-0833, 2021). A site's number counts its element's sites in the structure's order.", "Spin–orbit coupling is left out, which can move the gradients at and beside Te. In our tests it moved some heavy elements' by next to nothing, and Bi's in Bi₂Se₃ by over half.", "We haven't compared a gradient at Fr with measurement, so the known error doesn't cover it.", "The remaining notes are on the crystal's structure and ground state.", "Nearly all the compounds of Fr from which the hull is built are copies of like elements' compounds, so a missing competing phase is likelier than usual.", "The gap in r²SCAN+rVV10 is typically 20 to 30% too narrow, by our tests."], "caution": "Some of these results are doubtful; see the notes after them.", "structure": {"cell": {"a": 15.327, "b": 4.669, "c": 9.595, "beta": 123.26}, "sites": [["Fr", "4i", 0.4317, 0, 0.6471], ["Mg", "4i", 0.195, 0, 0.0653], ["Te", "2a", 0, 0, 0], ["Te", "4i", 0.1891, 0, 0.7627]], "relaxed_in": "r²SCAN+rVV10", "starting_structure": "a guess, made by putting other elements into another crystal's structure, with its cell estimated from like compounds, by learned potentials and a fit to DFT's volumes"}, "values": {"sites": {"Fr": {"Vzz_1e21_V_per_m2": 15.8, "asymmetry": 0.93}, "Mg": {"Vzz_1e21_V_per_m2": -0.48, "asymmetry": 0.78, "Vzz_axis": "towards a neighbouring Te", "isotope": "25Mg", "quadrupole_coupling_size_MHz": 2.33, "highest_NQR_line_MHz": 0.639}, "Te1": {"Vzz_1e21_V_per_m2": 21.5, "asymmetry": 0.53}, "Te2": {"Vzz_1e21_V_per_m2": -10.3, "asymmetry": 0.43}}}, "ground_state": {"method": "r²SCAN+rVV10", "program": "dft", "energy_above_hull_meV_per_atom": 39, "magnetic_order": "none"}, "notes_on_the_results": {"notes": ["Where the asymmetry is near 1, Vzz's sign and axis say little."]}, "run_times": {"this_property": ["r²SCAN+rVV10 single point with electric field gradients (7 atoms, 135 k-points): 42 s on 4 vCPUs (Intel Xeon)."]}}